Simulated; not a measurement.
{"pair": "Si–S", "atomic_numbers": [14, 16], "series": ["Short-range repulsion between Si and another atom", "Short-range repulsion between S and another atom"], "about": "The energy of two neutral atoms as they're pushed together, over that of the separate atoms in the same method. It sets how an ion scatters and slows in plasma etching, sputtering and implantation. Each value is that of the lowest electronic state found with the nuclei at rest. A real collision can be too fast to stay in that state, and can eject electrons, and in a solid the neighbours change the last few eV.", "method": "All-electron calculations in PySCF, spin-unrestricted, with scalar relativity (spin-free X2C), Gaussian nuclei, density fitting and no spin–orbit coupling. The basis is Dyall's uncontracted all-electron triple-zeta one, to which we added even-tempered diffuse functions, and d and f functions in its gaps. It has no counterpoise correction. Of the functionals, r²SCAN is the main one, and only ωB97M-V has a term for dispersion.", "search": "At each distance r²SCAN searched the spins and the numbers of filled σ, π, δ and φ orbitals, in the like double-zeta basis, with real orbitals and the symmetry C2v. It moved one electron at a time, tried the neighbouring distances' configurations and orbitals, and tried opposite spins on the two atoms. The other methods ranked up to twelve of its configurations within 2 eV of its lowest, in that basis. Its own lowest few and each of theirs were then run in the triple-zeta basis, where each method gives its lowest. They all start from r²SCAN's orbitals, so they can miss a state that it puts higher or lacks, as where Hartree–Fock would part the two spins further, or slide into another of the same symmetry. No solution's stability was tested, so one may be a saddle point, and too high. For each free atom, up to eight within 2 eV were run in every method. A d-block atom was also run from every high-spin filling of its s and d orbitals, and of their hybrids. Under about 100 eV, Hartree–Fock then made a like search of its own for the pair, and gives the lower of its two results. MP2 and CCSD(T) weren't run on that search's states.", "correlated_methods": "CCSD(T) is unrestricted MP2 in the triple-zeta basis, plus the difference between CCSD(T) and MP2 in the double-zeta one, without its highest empty orbitals. For the pair it's the lowest over the configurations that are lowest in r²SCAN, ωB97M-V or MP2. A run with an amplitude over 0.6 has broken down, and isn't counted, for the pair or for an atom. CCSD(T) also needs the same Hartree–Fock determinant in both bases. So under 100 eV it isn't given where a jump in the difference between their MP2 correlation energies suggests otherwise, as at about 0.2% of points. MP2 and CCSD(T) correlate all 30 electrons.", "formulas": "ZBL, Kr–C and Molière aren't calculations of this pair. They're the general screened Coulomb formulas that simulators of sputtering and implantation use, with the last two on Firsov's screening length, as in SDTrimSP's manual (Mutzke et al., report IPP 2019-02).", "numerical_checks": "A sample of 89 pairs was searched again, about twice as widely. Atoms with open d shells are the hardest to search, and there is one such atom in 39 of those pairs, and two in 14. Of the sample's 1845 distances, the second search was over 0.05 eV lower at 5 (at worst by 0.08 eV, for Mg–La at 2.2 Å, or 4% of its energy of 2.11 eV), and the first at 4 (at worst by 0.12 eV, for Br–Zr at 2 Å, or 7.1% of its energy of -1.67 eV). At 24 test geometries of 12 pairs, a much finer grid, exact integrals on the same density, and dropping fewer nearly dependent functions each moved r²SCAN's repulsion by at most 0.004 eV, and at most 0.7%.", "lab_check": "This sort of pair hasn't been checked against measurements, which we have only for pairs of noble gases. Pairs of noble gases missed our check against 26 curves of 14 pairs, which were fitted to the scattering of fast beams between 1954 and 1974, and mostly come from one review (Leonas, Sov. Phys. Usp. 15, 266 (1973)). At the middles of those curves, from 0.4 to 78 eV, r²SCAN's closest approach is off by a mean 5.4% (the mark was 5%, the signed mean is +3.7% and the worst 13%), CCSD(T)'s by 5.4% and the ZBL formula's by 9.7%. In its changes between pairs, of a mean 0.61 Å, r²SCAN is off by 21% (the mark was a third), with the right sign in 219 of the 222 over 0.1 Å.", "doubts": ["Some of these results are doubtful; see the notes after them."], "free_atoms_in_r²SCAN": {"Si": {"spin": 2, "highest_filled_level_eV": -4.9}, "S": {"spin": 2, "highest_filled_level_eV": -6.39}}, "energies_eV": [{"distance_Å": 0.125, "r²SCAN": 11284.2, "LDA": 11267.7, "PBE0": 11283.4, "ωB97M-V": 11287.2, "Hartree–Fock": 11300.9, "MP2": 11286.9, "CCSD(T)": 11289.4, "ZBL": 10788.1, "Kr–C": 11142.0, "Molière": 10661.7}, {"distance_Å": 0.15, "r²SCAN": 8263.9, "LDA": 8248.4, "PBE0": 8263.1, "ωB97M-V": 8266.8, "Hartree–Fock": 8279.4, "MP2": 8266.9, "CCSD(T)": 8269.0, "ZBL": 7849.3, "Kr–C": 8138.2, "Molière": 7798.9}, {"distance_Å": 0.2, "r²SCAN": 4797.7, "LDA": 4784.4, "PBE0": 4796.4, "ωB97M-V": 4799.5, "Hartree–Fock": 4809.1, "MP2": 4798.9, "CCSD(T)": 4800.5, "ZBL": 4564.4, "Kr–C": 4792.4, "Molière": 4614.5}, {"distance_Å": 0.25, "r²SCAN": 3015.4, "LDA": 3003.9, "PBE0": 3014.0, "ωB97M-V": 3016.5, "Hartree–Fock": 3024.3, "MP2": 3015.5, "CCSD(T)": 3016.6, "ZBL": 2879.7, "Kr–C": 3074.7, "Molière": 2992.6}, {"distance_Å": 0.3, "r²SCAN": 2031.6, "LDA": 2021.9, "PBE0": 2030.4, "ωB97M-V": 2032.6, "Hartree–Fock": 2038.8, "MP2": 2031.9, "CCSD(T)": 2032.9, "ZBL": 1918.4, "Kr–C": 2085.4, "Molière": 2066.8}, {"distance_Å": 0.35, "r²SCAN": 1457.2, "LDA": 1448.0, "PBE0": 1456.0, "ωB97M-V": 1457.9, "Hartree–Fock": 1464.4, "MP2": 1457.8, "CCSD(T)": 1458.6, "ZBL": 1330.3, "Kr–C": 1470.6, "Molière": 1493.6}, {"distance_Å": 0.4, "r²SCAN": 1099.3, "LDA": 1090.7, "PBE0": 1098.7, "ωB97M-V": 1099.7, "Hartree–Fock": 1108.8, "MP2": 1100.3, "CCSD(T)": 1101.3, "ZBL": 951.6, "Kr–C": 1067.8, "Molière": 1116.3}, {"distance_Å": 0.45, "r²SCAN": 807.3, "LDA": 800.9, "PBE0": 806.7, "ωB97M-V": 807.7, "Hartree–Fock": 813.3, "MP2": 807.7, "CCSD(T)": 808.3, "ZBL": 698.2, "Kr–C": 793.2, "Molière": 855.6}, {"distance_Å": 0.5, "r²SCAN": 594.6, "LDA": 589.3, "PBE0": 594.2, "ωB97M-V": 594.9, "Hartree–Fock": 599.4, "MP2": 594.4, "CCSD(T)": 595.0, "ZBL": 523.0, "Kr–C": 600.4, "Molière": 668.6}, {"distance_Å": 0.6, "r²SCAN": 340.5, "LDA": 336.4, "PBE0": 340.2, "ωB97M-V": 340.3, "Hartree–Fock": 343.9, "MP2": 339.5, "CCSD(T)": 340.0, "ZBL": 308.5, "Kr–C": 359.7, "Molière": 425.6}, {"distance_Å": 0.7, "r²SCAN": 208.8, "LDA": 205.5, "PBE0": 208.6, "ωB97M-V": 208.6, "Hartree–Fock": 211.9, "MP2": 208.1, "CCSD(T)": 208.5, "ZBL": 191.6, "Kr–C": 225.9, "Molière": 281.4}, {"distance_Å": 0.8, "r²SCAN": 135.1, "LDA": 132.4, "PBE0": 135.0, "ωB97M-V": 134.9, "Hartree–Fock": 138.0, "MP2": 134.7, "CCSD(T)": 135.0, "ZBL": 123.6, "Kr–C": 147.2, "Molière": 190.8}, {"distance_Å": 0.9, "r²SCAN": 90.46, "LDA": 88.1, "PBE0": 90.33, "ωB97M-V": 90.2, "Hartree–Fock": 93.1, "MP2": 90.1, "CCSD(T)": 90.39, "ZBL": 82.1, "Kr–C": 98.81, "Molière": 131.7}, {"distance_Å": 1.0, "r²SCAN": 60.69, "LDA": 58.63, "PBE0": 60.57, "ωB97M-V": 60.37, "Hartree–Fock": 63.21, "MP2": 60.37, "CCSD(T)": 60.65, "ZBL": 55.84, "Kr–C": 67.89, "Molière": 92.2}, {"distance_Å": 1.1, "r²SCAN": 39.16, "LDA": 37.26, "PBE0": 39.01, "ωB97M-V": 38.77, "Hartree–Fock": 41.58, "MP2": 38.79, "CCSD(T)": 39.09, "ZBL": 38.73, "Kr–C": 47.53, "Molière": 65.21}, {"distance_Å": 1.2, "r²SCAN": 23.33, "LDA": 21.6, "PBE0": 23.19, "ωB97M-V": 22.92, "Hartree–Fock": 25.66, "MP2": 22.92, "CCSD(T)": 23.25, "ZBL": 27.31, "Kr–C": 33.79, "Molière": 46.52}, {"distance_Å": 1.3, "r²SCAN": 12.13, "LDA": 10.59, "PBE0": 12.05, "ωB97M-V": 11.74, "Hartree–Fock": 14.4, "MP2": 11.76, "CCSD(T)": 12.09, "ZBL": 19.54, "Kr–C": 24.32, "Molière": 33.42}, {"distance_Å": 1.4, "r²SCAN": 4.574, "LDA": 3.206, "PBE0": 4.546, "ωB97M-V": 4.229, "Hartree–Fock": 6.801, "MP2": 4.267, "CCSD(T)": 4.592, "ZBL": 14.17, "Kr–C": 17.68, "Molière": 24.15}, {"distance_Å": 1.5, "r²SCAN": -0.31, "LDA": -1.55, "PBE0": -0.297, "ωB97M-V": -0.618, "Hartree–Fock": 1.897, "MP2": -0.557, "CCSD(T)": -0.244, "ZBL": 10.4, "Kr–C": 12.96, "Molière": 17.54}, {"distance_Å": 1.6, "r²SCAN": -3.326, "LDA": -4.478, "PBE0": -3.283, "ωB97M-V": -3.598, "Hartree–Fock": -1.113, "MP2": -3.522, "CCSD(T)": -3.225, "ZBL": 7.717, "Kr–C": 9.566, "Molière": 12.8}], "closest_approach": {"about": "The turning point of a head-on collision with that energy in the centre-of-mass frame, by interpolating each method's energies.", "values": [{"energy_eV": 1, "distance_Å": {"r²SCAN": 1.468, "LDA": 1.441, "PBE0": 1.468, "ωB97M-V": 1.461, "Hartree–Fock": 1.523, "MP2": 1.462, "CCSD(T)": 1.47, "ZBL": 2.39, "Kr–C": 2.391, "Molière": 2.448}, "formulas'_errors_in_%_of_r²SCAN's_distance": {"ZBL": 62.8, "Kr–C": 62.9, "Molière": 66.7}, "of_the_methods_but_Hartree–Fock": {"spread_in_%_of_r²SCAN's_distance": 2.0, "against_ZBL": "all stop the atoms closer together"}}, {"energy_eV": 3, "distance_Å": {"r²SCAN": 1.428, "LDA": 1.404, "PBE0": 1.427, "ωB97M-V": 1.421, "Hartree–Fock": 1.474, "MP2": 1.422, "CCSD(T)": 1.428, "ZBL": 1.942, "Kr–C": 1.998, "Molière": 2.075}, "formulas'_errors_in_%_of_r²SCAN's_distance": {"ZBL": 36.0, "Kr–C": 39.9, "Molière": 45.4}, "of_the_methods_but_Hartree–Fock": {"spread_in_%_of_r²SCAN's_distance": 1.7, "against_ZBL": "all stop the atoms closer together"}}, {"energy_eV": 10, "distance_Å": {"r²SCAN": 1.324, "LDA": 1.307, "PBE0": 1.323, "ωB97M-V": 1.32, "Hartree–Fock": 1.353, "MP2": 1.32, "CCSD(T)": 1.324, "ZBL": 1.513, "Kr–C": 1.585, "Molière": 1.679}, "formulas'_errors_in_%_of_r²SCAN's_distance": {"ZBL": 14.2, "Kr–C": 19.7, "Molière": 26.8}, "of_the_methods_but_Hartree–Fock": {"spread_in_%_of_r²SCAN's_distance": 1.3, "against_ZBL": "all stop the atoms closer together"}}, {"energy_eV": 30, "distance_Å": {"r²SCAN": 1.154, "LDA": 1.142, "PBE0": 1.153, "ωB97M-V": 1.151, "Hartree–Fock": 1.169, "MP2": 1.151, "CCSD(T)": 1.153, "ZBL": 1.173, "Kr–C": 1.236, "Molière": 1.333}, "formulas'_errors_in_%_of_r²SCAN's_distance": {"ZBL": 1.6, "Kr–C": 7.1, "Molière": 15.5}, "of_the_methods_but_Hartree–Fock": {"spread_in_%_of_r²SCAN's_distance": 1.0, "against_ZBL": "all stop the atoms closer together"}}, {"energy_eV": 100, "distance_Å": {"r²SCAN": 0.875, "LDA": 0.869, "PBE0": 0.874, "ωB97M-V": 0.874, "Hartree–Fock": 0.882, "MP2": 0.874, "CCSD(T)": 0.875, "ZBL": 0.851, "Kr–C": 0.897, "Molière": 0.977}, "formulas'_errors_in_%_of_r²SCAN's_distance": {"ZBL": -2.7, "Kr–C": 2.5, "Molière": 11.7}, "of_the_methods_but_Hartree–Fock": {"spread_in_%_of_r²SCAN's_distance": 0.7, "against_ZBL": "all stop the atoms farther apart"}}, {"energy_eV": 300, "distance_Å": {"r²SCAN": 0.625, "LDA": 0.622, "PBE0": 0.625, "ωB97M-V": 0.625, "Hartree–Fock": 0.627, "MP2": 0.624, "CCSD(T)": 0.624, "ZBL": 0.606, "Kr–C": 0.638, "Molière": 0.684}, "formulas'_errors_in_%_of_r²SCAN's_distance": {"ZBL": -3.1, "Kr–C": 2.1, "Molière": 9.5}, "of_the_methods_but_Hartree–Fock": {"spread_in_%_of_r²SCAN's_distance": 0.4, "against_ZBL": "all stop the atoms farther apart"}}, {"energy_eV": 1000, "distance_Å": {"r²SCAN": 0.4157, "LDA": 0.4144, "PBE0": 0.4156, "ωB97M-V": 0.4157, "Hartree–Fock": 0.417, "MP2": 0.4158, "CCSD(T)": 0.4159, "ZBL": 0.3923, "Kr–C": 0.4107, "Molière": 0.4202}, "formulas'_errors_in_%_of_r²SCAN's_distance": {"ZBL": -5.6, "Kr–C": -1.2, "Molière": 1.1}, "of_the_methods_but_Hartree–Fock": {"spread_in_%_of_r²SCAN's_distance": 0.4, "against_ZBL": "all stop the atoms farther apart"}}, {"energy_eV": 3000, "distance_Å": {"r²SCAN": 0.2506, "LDA": 0.2502, "PBE0": 0.2505, "ωB97M-V": 0.2506, "Hartree–Fock": 0.251, "MP2": 0.2506, "CCSD(T)": 0.2507, "ZBL": 0.2453, "Kr–C": 0.253, "Molière": 0.2497}, "formulas'_errors_in_%_of_r²SCAN's_distance": {"ZBL": -2.1, "Kr–C": 1.0, "Molière": -0.4}, "of_the_methods_but_Hartree–Fock": {"spread_in_%_of_r²SCAN's_distance": 0.2, "against_ZBL": "all stop the atoms farther apart"}}]}, "momentum_transfer_cross_section": {"about": "The classical scattering integral of 1 − cos θ over the impact area, at that energy in the centre-of-mass frame, by our own quadrature. A calculated curve counts only where it's positive, so the pair's attraction is left out. The nuclear stopping is the energy that the moving atom loses to one at rest, integrated over the impact area, and so is that area times half its loss in a head-on collision. It's for the elements' mean masses, and leaves out electronic stopping.", "values": [{"energy_eV": 100, "area_Å²": {"r²SCAN": 2.99, "LDA": 2.95, "PBE0": 2.99, "ωB97M-V": 2.99, "Hartree–Fock": 3.05, "MP2": 2.99, "CCSD(T)": 2.99, "ZBL": 2.8, "Kr–C": 3.12, "Molière": 3.69}, "formulas'_errors_in_%_of_r²SCAN's_area": {"ZBL": -6.5, "Kr–C": 4.1, "Molière": 23.2}, "nuclear_stopping": {"Si on S": {"energy_in_the_laboratory_eV": 188, "eV_Å²": {"r²SCAN": 280.0, "ZBL": 261.0}}, "S on Si": {"energy_in_the_laboratory_eV": 214, "eV_Å²": {"r²SCAN": 319.0, "ZBL": 298.0}}}}, {"energy_eV": 300, "area_Å²": {"r²SCAN": 1.59, "LDA": 1.58, "PBE0": 1.59, "ωB97M-V": 1.59, "Hartree–Fock": 1.61, "MP2": 1.59, "CCSD(T)": 1.59, "ZBL": 1.48, "Kr–C": 1.64, "Molière": 1.93}, "formulas'_errors_in_%_of_r²SCAN's_area": {"ZBL": -7.1, "Kr–C": 3.2, "Molière": 21.3}, "nuclear_stopping": {"Si on S": {"energy_in_the_laboratory_eV": 563, "eV_Å²": {"r²SCAN": 446.0, "ZBL": 414.0}}, "S on Si": {"energy_in_the_laboratory_eV": 642, "eV_Å²": {"r²SCAN": 509.0, "ZBL": 473.0}}}}, {"energy_eV": 1000, "area_Å²": {"r²SCAN": 0.724, "LDA": 0.72, "PBE0": 0.724, "ωB97M-V": 0.724, "Hartree–Fock": 0.728, "MP2": 0.724, "CCSD(T)": 0.724, "ZBL": 0.656, "Kr–C": 0.725, "Molière": 0.795}, "formulas'_errors_in_%_of_r²SCAN's_area": {"ZBL": -9.4, "Kr–C": 0.1, "Molière": 9.9}, "nuclear_stopping": {"Si on S": {"energy_in_the_laboratory_eV": 1876, "eV_Å²": {"r²SCAN": 676.0, "ZBL": 613.0}}, "S on Si": {"energy_in_the_laboratory_eV": 2142, "eV_Å²": {"r²SCAN": 772.0, "ZBL": 699.0}}}}, {"energy_eV": 3000, "area_Å²": {"r²SCAN": 0.297, "LDA": 0.295, "PBE0": 0.296, "ωB97M-V": 0.297, "Hartree–Fock": 0.298, "MP2": 0.297, "CCSD(T)": 0.297, "ZBL": 0.276, "Kr–C": 0.299, "Molière": 0.302}, "formulas'_errors_in_%_of_r²SCAN's_area": {"ZBL": -6.8, "Kr–C": 0.8, "Molière": 1.9}, "nuclear_stopping": {"Si on S": {"energy_in_the_laboratory_eV": 5628, "eV_Å²": {"r²SCAN": 831.0, "ZBL": 774.0}}, "S on Si": {"energy_in_the_laboratory_eV": 6425, "eV_Å²": {"r²SCAN": 948.0, "ZBL": 883.0}}}}]}, "electronic_states": {"about": "In r²SCAN. The screening is the energy as a share of the bare nuclei's repulsion. The spin is the excess of electrons with one spin over those with the other, or 2S. Where S² is well over S(S + 1), the determinant mixes several spin states, and its spin needn't be the true ground state's. Other methods' spins are given where their lowest configuration's differs. A dipole is positive if the second atom's end is. The next configuration's energy is over the lowest's, and is given only where one that was run lies within 1 eV. It has to differ in its numbers of σ, π, δ or φ electrons, or of doubly filled orbitals.", "values": [{"distance_Å": 0.125, "screening": 0.437, "electrons": "14 σ, 12 π, 4 δ", "spin": 0, "S²": 0.0, "highest_filled_level_eV": -4.82, "dipole_D": 1.1, "starts_tried": 4}, {"distance_Å": 0.15, "screening": 0.384, "electrons": "14 σ, 12 π, 4 δ", "spin": 0, "S²": 0.0, "highest_filled_level_eV": -5.37, "dipole_D": 1.15, "starts_tried": 5}, {"distance_Å": 0.2, "screening": 0.297, "electrons": "14 σ, 12 π, 4 δ", "spin": 0, "S²": 0.0, "highest_filled_level_eV": -6.14, "dipole_D": 1.27, "starts_tried": 6}, {"distance_Å": 0.25, "screening": 0.234, "electrons": "14 σ, 12 π, 4 δ", "spin": 0, "S²": 0.0, "highest_filled_level_eV": -6.34, "dipole_D": 1.28, "starts_tried": 9}, {"distance_Å": 0.3, "screening": 0.189, "electrons": "15 σ, 12 π, 3 δ", "spin": 2, "S²": 2.01, "highest_filled_level_eV": -6.66, "dipole_D": 0.92, "next_configuration_eV": 0.83, "starts_tried": 13}, {"distance_Å": 0.35, "screening": 0.158, "electrons": "15 σ, 12 π, 3 δ", "spin": 2, "S²": 2.01, "highest_filled_level_eV": -7.08, "dipole_D": 0.02, "starts_tried": 17}, {"distance_Å": 0.4, "screening": 0.136, "electrons": "16 σ, 12 π, 2 δ", "spin": 2, "S²": 2.01, "highest_filled_level_eV": -6.44, "dipole_D": -1.8, "starts_tried": 18}, {"distance_Å": 0.45, "screening": 0.113, "electrons": "17 σ, 12 π, 1 δ", "spin": 2, "S²": 2.0, "highest_filled_level_eV": -5.8, "dipole_D": -0.42, "starts_tried": 18}, {"distance_Å": 0.5, "screening": 0.0922, "electrons": "17 σ, 12 π, 1 δ", "spin": 2, "S²": 2.0, "highest_filled_level_eV": -5.03, "dipole_D": -0.38, "spin_in_other_methods": {"MP2": 0, "CCSD(T)": 0}, "next_configuration_eV": 0.88, "starts_tried": 14}, {"distance_Å": 0.6, "screening": 0.0633, "electrons": "18 σ, 12 π", "spin": 0, "S²": 0.0, "highest_filled_level_eV": -4.82, "dipole_D": 0.7, "next_configuration_eV": 0.24, "starts_tried": 9}, {"distance_Å": 0.7, "screening": 0.0453, "electrons": "18 σ, 12 π", "spin": 0, "S²": 0.0, "highest_filled_level_eV": -4.26, "dipole_D": 0.96, "starts_tried": 11}, {"distance_Å": 0.8, "screening": 0.0335, "electrons": "18 σ, 12 π", "spin": 0, "S²": 0.0, "highest_filled_level_eV": -3.89, "dipole_D": 1.2, "starts_tried": 11}, {"distance_Å": 0.9, "screening": 0.0252, "electrons": "18 σ, 12 π", "spin": 0, "S²": 0.0, "highest_filled_level_eV": -3.82, "dipole_D": 1.3, "starts_tried": 11}, {"distance_Å": 1.0, "screening": 0.0188, "electrons": "18 σ, 12 π", "spin": 0, "S²": 0.0, "highest_filled_level_eV": -4.09, "dipole_D": 1.25, "starts_tried": 7}, {"distance_Å": 1.1, "screening": 0.0134, "electrons": "18 σ, 12 π", "spin": 0, "S²": 0.0, "highest_filled_level_eV": -4.62, "dipole_D": 1.11, "starts_tried": 7}, {"distance_Å": 1.2, "screening": 0.00868, "electrons": "18 σ, 12 π", "spin": 0, "S²": 0.0, "highest_filled_level_eV": -5.22, "dipole_D": 0.93, "starts_tried": 15}, {"distance_Å": 1.3, "screening": 0.00489, "electrons": "18 σ, 12 π", "spin": 0, "S²": 0.0, "highest_filled_level_eV": -5.72, "dipole_D": 0.71, "starts_tried": 15}, {"distance_Å": 1.4, "screening": 0.00199, "electrons": "18 σ, 12 π", "spin": 0, "S²": 0.0, "highest_filled_level_eV": -6.1, "dipole_D": 0.44, "starts_tried": 15}, {"distance_Å": 1.5, "screening": -0.000144, "electrons": "18 σ, 12 π", "spin": 0, "S²": 0.0, "highest_filled_level_eV": -6.41, "dipole_D": 0.12, "starts_tried": 15}, {"distance_Å": 1.6, "screening": -0.00165, "electrons": "18 σ, 12 π", "spin": 0, "S²": 0.0, "highest_filled_level_eV": -6.66, "dipole_D": -0.24, "starts_tried": 15}]}, "convergence_with_the_basis": [{"distance_Å": 0.25, "r²SCAN_eV": {"double_zeta": 3042.6, "triple_zeta": 3015.4, "quadruple_zeta": 3013.6}, "triple_over_quadruple_in_%": 0.1}, {"distance_Å": 0.6, "r²SCAN_eV": {"double_zeta": 342.3, "triple_zeta": 340.5, "quadruple_zeta": 340.4}, "triple_over_quadruple_in_%": 0.0}, {"distance_Å": 1.2, "r²SCAN_eV": {"double_zeta": 23.58, "triple_zeta": 23.33, "quadruple_zeta": 23.31}, "triple_over_quadruple_in_%": 0.1}, {"distance_Å": 1.4, "r²SCAN_eV": {"double_zeta": 4.728, "triple_zeta": 4.574, "quadruple_zeta": 4.566}, "triple_over_quadruple_in_%": 0.2}], "against_VASP": {"about": "How close VASP's PAW files can come. These are other runs than those above: r²SCAN without spin and with Fermi smearing of 0.3 eV, for the pair and its atoms, so that both codes treat spin and occupations alike. The values are free energies. VASP had its PBE-made files, a cubic box of 11 Å and the stated cutoff. Its error is against PySCF with all electrons, and includes those of its frozen cores, its overlapping spheres, its cutoff and its box, and that of PySCF's basis. The box's reached 3.5% in tests with Cs, at 3 eV. VASP's error is given as a percentage only where the all-electron repulsion is over 3 eV. A null is a run that didn't converge or finish, as VASP's may not where its spheres overlap far.", "values": [{"distance_Å": 0.7, "all_electrons_eV": 208.2, "VASP_eV": {"Si and S at 400 eV": 189.7, "Si_sv_GW and S_h at 900 eV": 182.8}, "error_in_%": {"Si and S at 400 eV": -8.9, "Si_sv_GW and S_h at 900 eV": -12.2}}, {"distance_Å": 0.8, "all_electrons_eV": 134.6, "VASP_eV": {"Si and S at 400 eV": 136.3, "Si_sv_GW and S_h at 900 eV": 124.0}, "error_in_%": {"Si and S at 400 eV": 1.3, "Si_sv_GW and S_h at 900 eV": -7.9}}, {"distance_Å": 0.9, "all_electrons_eV": 89.92, "VASP_eV": {"Si and S at 400 eV": 96.59, "Si_sv_GW and S_h at 900 eV": 86.21}, "error_in_%": {"Si and S at 400 eV": 7.4, "Si_sv_GW and S_h at 900 eV": -4.1}}, {"distance_Å": 1.0, "all_electrons_eV": 60.16, "VASP_eV": {"Si and S at 400 eV": 65.53, "Si_sv_GW and S_h at 900 eV": 59.3}, "error_in_%": {"Si and S at 400 eV": 8.9, "Si_sv_GW and S_h at 900 eV": -1.4}}, {"distance_Å": 1.1, "all_electrons_eV": 38.64, "VASP_eV": {"Si and S at 400 eV": 41.18, "Si_sv_GW and S_h at 900 eV": 38.59}, "error_in_%": {"Si and S at 400 eV": 6.6, "Si_sv_GW and S_h at 900 eV": -0.1}}, {"distance_Å": 1.2, "all_electrons_eV": 22.8, "VASP_eV": {"Si and S at 400 eV": 23.44, "Si_sv_GW and S_h at 900 eV": 22.84}, "error_in_%": {"Si and S at 400 eV": 2.8, "Si_sv_GW and S_h at 900 eV": 0.2}}, {"distance_Å": 1.3, "all_electrons_eV": 11.6, "VASP_eV": {"Si and S at 400 eV": 11.5, "Si_sv_GW and S_h at 900 eV": 11.59}, "error_in_%": {"Si and S at 400 eV": -0.9, "Si_sv_GW and S_h at 900 eV": -0.1}}, {"distance_Å": 1.4, "all_electrons_eV": 4.051, "VASP_eV": {"Si and S at 400 eV": 3.804, "Si_sv_GW and S_h at 900 eV": 4.008}, "error_in_%": {"Si and S at 400 eV": -6.1, "Si_sv_GW and S_h at 900 eV": -1.1}}, {"distance_Å": 1.5, "all_electrons_eV": -0.832, "VASP_eV": {"Si and S at 400 eV": -1.024, "Si_sv_GW and S_h at 900 eV": -0.872}}, {"distance_Å": 1.6, "all_electrons_eV": -3.849, "VASP_eV": {"Si and S at 400 eV": -3.964, "Si_sv_GW and S_h at 900 eV": -3.877}}, {"distance_Å": 1.8, "all_electrons_eV": -6.481, "VASP_eV": {"Si and S at 400 eV": -6.52, "Si_sv_GW and S_h at 900 eV": -6.496}}, {"distance_Å": 2.0, "all_electrons_eV": -6.766, "VASP_eV": {"Si and S at 400 eV": -6.784, "Si_sv_GW and S_h at 900 eV": -6.774}}]}, "notes_on_the_results": {"doubts": ["At 0.35 Å a coupled-cluster amplitude is over 0.25, so one determinant describes the pair poorly, and MP2 and CCSD(T) are less sure there."]}, "run_times": ["a free atom's levels in PySCF, in r²SCAN and then Hartree–Fock, to choose its frozen core, 2 runs (1 atoms): 2 to 3 s each on 16 vCPUs (AMD EPYC).", "all-electron runs of a free atom in PySCF: a search of its configurations in r²SCAN, and then LDA, PBE0, ωB97M-V, Hartree–Fock, MP2 and CCSD(T), 2 runs (1 atoms): 12 to 21 s each on 16 vCPUs (AMD EPYC).", "all-electron runs of the pair at each distance in PySCF: a search of its configurations in r²SCAN, and then LDA, PBE0, ωB97M-V, Hartree–Fock, MP2 and CCSD(T) (2 atoms): 1,397 s on 16 vCPUs (Intel Xeon).", "a search of the pair's configurations, in all-electron Hartree–Fock in PySCF (2 atoms): 35 s on 16 vCPUs (AMD EPYC).", "all-electron r²SCAN single points without spin in PySCF, of the pair and its atoms (2 atoms): 52 s on 16 vCPUs (Intel Xeon)."]}